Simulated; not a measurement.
{"series": "A molecule breaks one of a surface atom's bonds (the etchant: HF; the surface: β-Si₃N₄(0001) with 6.0 NH₂ and 6.0 NH per nm²; the site: 1; the bond: to *N (a back bond); the atom's end groups: F₂; the atom's bonds to the solid: 2; the earlier steps: 1 × HF)", "what_changes": "the proton's relay", "about": "These values are gathered from the members' own records, and the series may have further members that aren't given here. A pair of members is compared in the methods that have both. The methods disagree on it if two put it in opposite orders, each by more than any stated margin, and it's otherwise too close to tell if one is within that margin. Signs are counted likewise. A percentage is null where the mean size is within the margin. Agreement between methods doesn't show that they're right.", "quantities": [{"quantity": "the barrier from the lowest earlier minimum on the surface to the saddle, in eV", "methods_and_checks": ["Plane-wave PAW DFT on slabs in VASP 6.6.1, with no zero-point terms. A learned potential proposed the structures, r²SCAN+rVV10 converged them, and any other method is a single point on those. Where 17 saddles from the same search were set against experiments, mostly for small molecules on silicon and metals, r²SCAN+rVV10's energy from the gas was off by 0.38 eV on average (70% of their mean size), and too low in 16. Against seven measured activation energies of eliminations from silanes, halodisilanes and germanes in the gas, r²SCAN+rVV10 with zero-point terms was off by 0.18 eV on average (8%), and missed our mark on the changes between like reactions (0.28 eV off, or about 100% of their mean size). On those molecules ωB97M-V (7%) and CCSD(T) (5%) met our marks. The highest step of one atom's removal didn't predict the measured activation energies of eight whole etches of Si and SiO₂, and missed our mark. Three of those, all by halogens or their atoms, had a stage for which no path to a stable product was found, and the other five were off by 0.8 eV on average (about 80%). These checks, and any counts of repeated searches, are from calculations in our DFT code, another code. The quickest 26 of 28 steps that were searched afresh in both codes had the same sort of outcome, though in one a search found only a part of the path. Their r²SCAN+rVV10 barriers and other energies differed by a mean 0.018 eV (under 2%), and by at most 0.05 eV but for two reaction energies (0.13 and 0.28 eV), whose searches probably found different products. The other 2 weren't compared. RPBE has no dispersion term, so can put a state that dispersion binds, as it does a large adsorbed molecule, far too high. The methods' agreement is therefore also counted without it."], "members": [{"member": "MeOH", "note": "Its own record lists a doubt.", "r²SCAN+rVV10": 1.28, "HSE06-D3(BJ)": 1.37, "rev-vdW-DF2": 1.3, "RPBE": 1.73}, {"member": "iPrOH", "note": "Its own record lists a doubt.", "r²SCAN+rVV10": 1.28, "HSE06-D3(BJ)": 1.4, "rev-vdW-DF2": 1.32, "RPBE": 1.75}], "agreement": {"margin": 0.03, "all methods but RPBE": {"on_each_member's_sign": {"agree": 2, "disagree": 0}, "on_each_pair's_order": {"agree": 0, "disagree": 0, "too_close_to_tell": 1}}, "all methods": {"on_each_member's_sign": {"agree": 2, "disagree": 0}, "on_each_pair's_order": {"agree": 0, "disagree": 0, "too_close_to_tell": 1}}, "HSE06-D3(BJ) against r²SCAN+rVV10": {"on_each_member's_sign": {"agree": 2, "disagree": 0}, "on_each_pair's_order": {"agree": 0, "disagree": 0, "too_close_to_tell": 1}, "mean_difference": 0.105, "mean_absolute_difference_as_percent_of_the_mean_size": 8.2, "mean_absolute_difference_in_changes_between_members_as_percent_of_their_mean_size": null}, "rev-vdW-DF2 against r²SCAN+rVV10": {"on_each_member's_sign": {"agree": 2, "disagree": 0}, "on_each_pair's_order": {"agree": 0, "disagree": 0, "too_close_to_tell": 1}, "mean_difference": 0.03, "mean_absolute_difference_as_percent_of_the_mean_size": 2.3, "mean_absolute_difference_in_changes_between_members_as_percent_of_their_mean_size": null}, "RPBE against r²SCAN+rVV10": {"on_each_member's_sign": {"agree": 2, "disagree": 0}, "on_each_pair's_order": {"agree": 0, "disagree": 0, "too_close_to_tell": 1}, "mean_difference": 0.46, "mean_absolute_difference_as_percent_of_the_mean_size": 35.9, "mean_absolute_difference_in_changes_between_members_as_percent_of_their_mean_size": null}}}, {"quantity": "the largest rise on the whole way from the reactants to the products, any desorption included, in eV", "methods_and_checks": ["Plane-wave PAW DFT on slabs in VASP 6.6.1, with no zero-point terms. A learned potential proposed the structures, r²SCAN+rVV10 converged them, and any other method is a single point on those. Where 17 saddles from the same search were set against experiments, mostly for small molecules on silicon and metals, r²SCAN+rVV10's energy from the gas was off by 0.38 eV on average (70% of their mean size), and too low in 16. Against seven measured activation energies of eliminations from silanes, halodisilanes and germanes in the gas, r²SCAN+rVV10 with zero-point terms was off by 0.18 eV on average (8%), and missed our mark on the changes between like reactions (0.28 eV off, or about 100% of their mean size). On those molecules ωB97M-V (7%) and CCSD(T) (5%) met our marks. The highest step of one atom's removal didn't predict the measured activation energies of eight whole etches of Si and SiO₂, and missed our mark. Three of those, all by halogens or their atoms, had a stage for which no path to a stable product was found, and the other five were off by 0.8 eV on average (about 80%). These checks, and any counts of repeated searches, are from calculations in our DFT code, another code. The quickest 26 of 28 steps that were searched afresh in both codes had the same sort of outcome, though in one a search found only a part of the path. Their r²SCAN+rVV10 barriers and other energies differed by a mean 0.018 eV (under 2%), and by at most 0.05 eV but for two reaction energies (0.13 and 0.28 eV), whose searches probably found different products. The other 2 weren't compared. RPBE has no dispersion term, so can put a state that dispersion binds, as it does a large adsorbed molecule, far too high. The methods' agreement is therefore also counted without it."], "members": [{"member": "MeOH", "note": "Its own record lists a doubt.", "r²SCAN+rVV10": 1.28, "HSE06-D3(BJ)": 1.37, "rev-vdW-DF2": 1.3, "RPBE": 1.73}, {"member": "iPrOH", "note": "Its own record lists a doubt.", "r²SCAN+rVV10": 1.28, "HSE06-D3(BJ)": 1.4, "rev-vdW-DF2": 1.32, "RPBE": 1.75}], "agreement": {"margin": 0.03, "all methods but RPBE": {"on_each_member's_sign": {"agree": 2, "disagree": 0}, "on_each_pair's_order": {"agree": 0, "disagree": 0, "too_close_to_tell": 1}}, "all methods": {"on_each_member's_sign": {"agree": 2, "disagree": 0}, "on_each_pair's_order": {"agree": 0, "disagree": 0, "too_close_to_tell": 1}}, "HSE06-D3(BJ) against r²SCAN+rVV10": {"on_each_member's_sign": {"agree": 2, "disagree": 0}, "on_each_pair's_order": {"agree": 0, "disagree": 0, "too_close_to_tell": 1}, "mean_difference": 0.105, "mean_absolute_difference_as_percent_of_the_mean_size": 8.2, "mean_absolute_difference_in_changes_between_members_as_percent_of_their_mean_size": null}, "rev-vdW-DF2 against r²SCAN+rVV10": {"on_each_member's_sign": {"agree": 2, "disagree": 0}, "on_each_pair's_order": {"agree": 0, "disagree": 0, "too_close_to_tell": 1}, "mean_difference": 0.03, "mean_absolute_difference_as_percent_of_the_mean_size": 2.3, "mean_absolute_difference_in_changes_between_members_as_percent_of_their_mean_size": null}, "RPBE against r²SCAN+rVV10": {"on_each_member's_sign": {"agree": 2, "disagree": 0}, "on_each_pair's_order": {"agree": 0, "disagree": 0, "too_close_to_tell": 1}, "mean_difference": 0.46, "mean_absolute_difference_as_percent_of_the_mean_size": 35.9, "mean_absolute_difference_in_changes_between_members_as_percent_of_their_mean_size": null}}}, {"quantity": "the saddle's energy from the gas, in eV", "methods_and_checks": ["Plane-wave PAW DFT on slabs in VASP 6.6.1, with no zero-point terms. A learned potential proposed the structures, r²SCAN+rVV10 converged them, and any other method is a single point on those. Where 17 saddles from the same search were set against experiments, mostly for small molecules on silicon and metals, r²SCAN+rVV10's energy from the gas was off by 0.38 eV on average (70% of their mean size), and too low in 16. Against seven measured activation energies of eliminations from silanes, halodisilanes and germanes in the gas, r²SCAN+rVV10 with zero-point terms was off by 0.18 eV on average (8%), and missed our mark on the changes between like reactions (0.28 eV off, or about 100% of their mean size). On those molecules ωB97M-V (7%) and CCSD(T) (5%) met our marks. The highest step of one atom's removal didn't predict the measured activation energies of eight whole etches of Si and SiO₂, and missed our mark. Three of those, all by halogens or their atoms, had a stage for which no path to a stable product was found, and the other five were off by 0.8 eV on average (about 80%). These checks, and any counts of repeated searches, are from calculations in our DFT code, another code. The quickest 26 of 28 steps that were searched afresh in both codes had the same sort of outcome, though in one a search found only a part of the path. Their r²SCAN+rVV10 barriers and other energies differed by a mean 0.018 eV (under 2%), and by at most 0.05 eV but for two reaction energies (0.13 and 0.28 eV), whose searches probably found different products. The other 2 weren't compared. RPBE has no dispersion term, so can put a state that dispersion binds, as it does a large adsorbed molecule, far too high. The methods' agreement is therefore also counted without it."], "members": [{"member": "MeOH", "note": "Its own record lists a doubt.", "r²SCAN+rVV10": -0.27, "HSE06-D3(BJ)": -0.03, "rev-vdW-DF2": -0.15, "RPBE": 1.06}, {"member": "iPrOH", "note": "Its own record lists a doubt.", "r²SCAN+rVV10": -0.32, "HSE06-D3(BJ)": -0.09, "rev-vdW-DF2": -0.19, "RPBE": 1.12}], "agreement": {"margin": 0.03, "all methods but RPBE": {"on_each_member's_sign": {"agree": 1, "disagree": 0, "too_close_to_tell": 1}, "on_each_pair's_order": {"agree": 1, "disagree": 0}}, "all methods": {"on_each_member's_sign": {"agree": 0, "disagree": 2}, "on_each_pair's_order": {"agree": 0, "disagree": 1}}, "HSE06-D3(BJ) against r²SCAN+rVV10": {"on_each_member's_sign": {"agree": 1, "disagree": 0, "too_close_to_tell": 1}, "on_each_pair's_order": {"agree": 1, "disagree": 0}, "mean_difference": 0.235, "mean_absolute_difference_as_percent_of_the_mean_size": 79.7, "mean_absolute_difference_in_changes_between_members_as_percent_of_their_mean_size": 20.0}, "rev-vdW-DF2 against r²SCAN+rVV10": {"on_each_member's_sign": {"agree": 2, "disagree": 0}, "on_each_pair's_order": {"agree": 1, "disagree": 0}, "mean_difference": 0.125, "mean_absolute_difference_as_percent_of_the_mean_size": 42.4, "mean_absolute_difference_in_changes_between_members_as_percent_of_their_mean_size": 20.0}, "RPBE against r²SCAN+rVV10": {"on_each_member's_sign": {"agree": 0, "disagree": 2}, "on_each_pair's_order": {"agree": 0, "disagree": 1}, "mean_difference": 1.39, "mean_absolute_difference_as_percent_of_the_mean_size": 469.5, "mean_absolute_difference_in_changes_between_members_as_percent_of_their_mean_size": 220.0}}}, {"quantity": "the adsorption energy, in eV", "methods_and_checks": ["Plane-wave PAW DFT on slabs in VASP 6.6.1, with no zero-point terms. A learned potential proposed the structures, r²SCAN+rVV10 converged them, and any other method is a single point on those. Where 17 saddles from the same search were set against experiments, mostly for small molecules on silicon and metals, r²SCAN+rVV10's energy from the gas was off by 0.38 eV on average (70% of their mean size), and too low in 16. Against seven measured activation energies of eliminations from silanes, halodisilanes and germanes in the gas, r²SCAN+rVV10 with zero-point terms was off by 0.18 eV on average (8%), and missed our mark on the changes between like reactions (0.28 eV off, or about 100% of their mean size). On those molecules ωB97M-V (7%) and CCSD(T) (5%) met our marks. The highest step of one atom's removal didn't predict the measured activation energies of eight whole etches of Si and SiO₂, and missed our mark. Three of those, all by halogens or their atoms, had a stage for which no path to a stable product was found, and the other five were off by 0.8 eV on average (about 80%). These checks, and any counts of repeated searches, are from calculations in our DFT code, another code. The quickest 26 of 28 steps that were searched afresh in both codes had the same sort of outcome, though in one a search found only a part of the path. Their r²SCAN+rVV10 barriers and other energies differed by a mean 0.018 eV (under 2%), and by at most 0.05 eV but for two reaction energies (0.13 and 0.28 eV), whose searches probably found different products. The other 2 weren't compared. RPBE has no dispersion term, so can put a state that dispersion binds, as it does a large adsorbed molecule, far too high. The methods' agreement is therefore also counted without it."], "members": [{"member": "MeOH", "note": "Its own record lists a doubt.", "r²SCAN+rVV10": -1.55, "HSE06-D3(BJ)": -1.4, "rev-vdW-DF2": -1.45, "RPBE": -0.67}, {"member": "iPrOH", "note": "Its own record lists a doubt.", "r²SCAN+rVV10": -1.6, "HSE06-D3(BJ)": -1.49, "rev-vdW-DF2": -1.51, "RPBE": -0.63}], "agreement": {"margin": 0.03, "all methods but RPBE": {"on_each_member's_sign": {"agree": 2, "disagree": 0}, "on_each_pair's_order": {"agree": 1, "disagree": 0}}, "all methods": {"on_each_member's_sign": {"agree": 2, "disagree": 0}, "on_each_pair's_order": {"agree": 0, "disagree": 1}}, "HSE06-D3(BJ) against r²SCAN+rVV10": {"on_each_member's_sign": {"agree": 2, "disagree": 0}, "on_each_pair's_order": {"agree": 1, "disagree": 0}, "mean_difference": 0.13, "mean_absolute_difference_as_percent_of_the_mean_size": 8.3, "mean_absolute_difference_in_changes_between_members_as_percent_of_their_mean_size": 80.0}, "rev-vdW-DF2 against r²SCAN+rVV10": {"on_each_member's_sign": {"agree": 2, "disagree": 0}, "on_each_pair's_order": {"agree": 1, "disagree": 0}, "mean_difference": 0.095, "mean_absolute_difference_as_percent_of_the_mean_size": 6.0, "mean_absolute_difference_in_changes_between_members_as_percent_of_their_mean_size": 20.0}, "RPBE against r²SCAN+rVV10": {"on_each_member's_sign": {"agree": 2, "disagree": 0}, "on_each_pair's_order": {"agree": 0, "disagree": 1}, "mean_difference": 0.925, "mean_absolute_difference_as_percent_of_the_mean_size": 58.7, "mean_absolute_difference_in_changes_between_members_as_percent_of_their_mean_size": 180.0}}}, {"quantity": "the reaction energy, in eV", "methods_and_checks": ["Plane-wave PAW DFT on slabs in VASP 6.6.1, with no zero-point terms. A learned potential proposed the structures, r²SCAN+rVV10 converged them, and any other method is a single point on those. Where 17 saddles from the same search were set against experiments, mostly for small molecules on silicon and metals, r²SCAN+rVV10's energy from the gas was off by 0.38 eV on average (70% of their mean size), and too low in 16. Against seven measured activation energies of eliminations from silanes, halodisilanes and germanes in the gas, r²SCAN+rVV10 with zero-point terms was off by 0.18 eV on average (8%), and missed our mark on the changes between like reactions (0.28 eV off, or about 100% of their mean size). On those molecules ωB97M-V (7%) and CCSD(T) (5%) met our marks. The highest step of one atom's removal didn't predict the measured activation energies of eight whole etches of Si and SiO₂, and missed our mark. Three of those, all by halogens or their atoms, had a stage for which no path to a stable product was found, and the other five were off by 0.8 eV on average (about 80%). These checks, and any counts of repeated searches, are from calculations in our DFT code, another code. The quickest 26 of 28 steps that were searched afresh in both codes had the same sort of outcome, though in one a search found only a part of the path. Their r²SCAN+rVV10 barriers and other energies differed by a mean 0.018 eV (under 2%), and by at most 0.05 eV but for two reaction energies (0.13 and 0.28 eV), whose searches probably found different products. The other 2 weren't compared. RPBE has no dispersion term, so can put a state that dispersion binds, as it does a large adsorbed molecule, far too high. The methods' agreement is therefore also counted without it. A relay comes back unchanged, so it can't change this energy. Any differences here only show which forms of the surface and the product each case's search found."]}]}